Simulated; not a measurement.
{"formula": "V4CoGaC2", "space_group": "P-6m2", "property": "altermagnetism and spin splitting", "method": {"name": "r²SCAN", "program": "dft", "known_error": "Its classing of a given order agreed with a second analysis for all 137 antiferromagnets in our tests, so it is as sure as the calculated order and structure."}, "notes": ["The remaining notes are on the crystal's structure and ground state.", "r²SCAN puts the magnetic metals Cr, Fe and Co too low in energy beside many of their compounds, so one that has been made can seem unstable, most of all where that element is among its competing phases.", "A non-collinear magnetic order, of which none was calculated, may be lower.", "r²SCAN can give a metal moments that are too large, or that the real one lacks, and can choose the wrong order."], "caution": "The crystal's structure or ground state is in some doubt; see the notes after the results.", "structure": {"cell": {"a": 2.875, "c": 12.616}, "sites": [["V", "2g", 0, 0, 0.3329], ["V", "2h", "1/3", "2/3", 0.1536], ["Co", "1a", 0, 0, 0], ["Ga", "1d", "1/3", "2/3", 0.5], ["C", "2i", "2/3", "1/3", 0.2436]], "relaxed_in": "r²SCAN", "starting_structure": "a calculated one from the Open Quantum Materials Database"}, "values": {"is_altermagnet": false, "largest_spin_moment_within_a_sphere_μB": 1.58}, "ground_state": {"method": "r²SCAN", "program": "dft", "energy_above_hull_meV_per_atom": 84, "magnetic_order": "antiferromagnetic"}, "notes_on_the_results": {"notes": ["In the calculated order, spins are opposed in 1/3 of the Co–Co pairs at 2.87 Å. The real crystal's pattern can be another.", "It isn't an altermagnet, since a translation takes one spin's atoms to the other's, which makes the two spins' bands the same at every k-point. None of the orders that were searched is one.", "The remaining notes are on the crystal's structure and ground state.", "In its magnetic order, a distortion shifts atoms by up to 0.06 Å, which is averaged out in the structure that is given."]}}